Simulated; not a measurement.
{"formula": "AgAlSe2", "space_group": "I-42d", "property": "band gap", "method": {"name": "HSE06, without phonons or spin–orbit coupling, but for the values that name the coupling", "program": "dft", "known_error": "In our tests on 80 compounds of Cu or Ag, HSE06 missed the measured gap by 0.35 eV on average, and was usually too narrow."}, "structure": {"cell": {"a": 6.001, "c": 10.935}, "sites": [["Ag", "4a", 0, 0, 0], ["Al", "4b", 0, 0, 0.5], ["Se", "8d", 0.2875, 0.25, 0.125]], "relaxed_in": "r²SCAN", "starting_structure": "a measured one from the Crystallography Open Database"}, "values": {"band_gap_eV": 2.31, "gap_type": "direct", "valence_top_at": "Γ", "conduction_bottom_at": "Γ", "least_direct_gap_eV": 2.31, "band_gap_with_spin_orbit_eV": 2.27}, "measured": ["The measured band gap is 2.55 eV, at an unstated temperature, taken here to be of the form with space group I-42d (quoted by Jaffe and Zunger, Physical Review B, 1984).", "A measured gap includes the effects of vibrations and of spin–orbit coupling, which usually narrow it, and an optical one is lower again by the exciton's binding. Where the gap is indirect, a value that isn't said to be direct or indirect may be the lowest direct gap.", "Measured: band gap 2.55 eV.", "Measured: band gap 2.7 eV (powder, diffuse reflectance).", "Measured: band gap 2.55 eV (chalcopyrite)."], "ground_state": {"method": "r²SCAN", "program": "dft", "energy_above_hull_meV_per_atom": 0, "band_gap_eV": 1.79, "magnetic_order": "none"}, "notes_on_the_results": {"notes": ["The gap with spin–orbit coupling is HSE06's, less the 0.04 eV that the coupling takes from the gap in r²SCAN on this structure."]}, "run_times": {"this_property": ["HSE06 single point with band energies (8 atoms, 75 k-points, bands at 2 k-points): 51 s on 16 vCPUs (Intel Xeon).", "r²SCAN+SOC single point with band energies (8 atoms, 75 k-points, with a search for the band edges): 1.9 min on 16 vCPUs (AMD EPYC).", "Together these used 45 vCPU-minutes.", "Of these, the runs added for a study of the band edges with spin–orbit coupling used 31 vCPU-minutes."]}}